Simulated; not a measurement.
{"formula": "Ca3Y4Te8", "space_group": "C2/m", "property": "orbital make-up of the electronic states", "method": {"name": "r²SCAN+rVV10, with Löwdin's projections of the states", "program": "our DFT code", "known_error": "In our tests on 61 crystals, our DFT code and VASP agreed within 0.05 eV on a centre and 1 point on a share nine times in ten, but another choice of orbitals often changes a share by 10 to 60% of itself, and typically moves a centre by 0.1 eV, or by 0.3 for an early metal's d and 0.7 for a metal's p."}, "notes": ["Our DFT code projects the states on free atoms' orbitals, made orthogonal by Löwdin's method, and our own script averages over energy, so counts and shares are approximate.", "A shell's centre is the mean energy of the middle 80% of its filled states, over all its element's atoms, and its marks are the means around their 10% and 90% points. Its count includes its share of the bonds, so a formally empty shell has one too.", "Energies are from the Fermi level, and states are counted down to −17 eV. A shell may have gaps between its marks, so its centre is a mean and needn't be a level. Weight in a distant band can pull a mark far out, and the centre too.", "Densities of states are of both spins, and are converged to about 5%, except beside narrow peaks and in dips. Those at the Fermi level are averaged over about 0.1 eV, so beside a steep edge they take in its tail.", "The rest of the states lies in shells that aren't named, such as most elements' outer s, or in no orbital, as between the atoms. Most metals' empty p shells aren't projected on, so their neighbours' counts and shares take in part of that weight.", "The empty d shell of Ca is projected on for the shares, and not for the counts.", "The d shells of Ca and Y are wide enough to take in part of the neighbours' states, so their weight in the filled states and at the Fermi level can be too high.", "These states are calculated without spin–orbit coupling, which would split Te 5p."], "structure": {"cell": {"a": 12.371, "b": 12.39, "c": 8.723, "beta": 134.62}, "sites": [["Ca", "2a", 0, 0, 0], ["Ca", "4e", 0.25, 0.25, 0], ["Y", "2b", 0, 0.5, 0], ["Y", "2d", 0, 0.5, 0.5], ["Y", "4f", 0.25, 0.25, 0.5], ["Te", "4g", 0, 0.2513, 0], ["Te", "4h", 0, 0.2487, 0.5], ["Te", "4i", 0.2489, 0, 0.5037], ["Te", "4i", 0.2533, 0, 0.0016]], "relaxed_in": "r²SCAN+rVV10", "starting_structure": "a calculated one from the Alexandria database"}, "values": {"filled_shells": {"Y 4d": {"electrons_per_atom": 2.0, "centre_eV": null, "lower_mark_eV": null, "upper_mark_eV": -0.3}, "Te 5s": {"electrons_per_atom": 1.7, "centre_eV": -12.19, "lower_mark_eV": -12.7, "upper_mark_eV": -11.6}, "Te 5p": {"electrons_per_atom": 4.9, "centre_eV": -3.79, "lower_mark_eV": -5.1, "upper_mark_eV": -2.7}}, "states_at_the_fermi_level_per_eV_per_atom": 0.28, "mean_states_per_eV_per_atom_in_ranges_from_the_fermi_level": {"−1.5 to 0 eV": 0.089, "−0.3 to 0 eV": 0.24, "0 to 0.3 eV": 0.34, "0 to 1.5 eV": 0.63}, "shares_at_the_fermi_level_percent": {"Y 4d": 71, "Ca 3d": 13, "Te 5p": 9, "the rest": 6}, "states_at_the_fermi_level_per_eV_per_atom_of_its_element": {"Ca 3d": 0.19, "Y 4d": 0.74, "Te 5s": 0.002, "Te 5p": 0.046}}, "ground_state": {"method": "r²SCAN+rVV10", "program": "our DFT code", "energy_above_hull_meV_per_atom": 22, "magnetic_order": "none"}, "notes_on_the_results": {"notes": ["Part of Y 4d lies far down, among the s bands, which pull its lower mark down to −9.5 eV, and can pull its centre too, which comes out at −3.69 eV, so neither is given as a value.", "Within 1.5 eV of the Fermi level the density of states, per eV and atom and averaged over about 0.1 eV, is highest (1.13) at +1.45 eV. Unaveraged, it is under 0.002, as in a gap or a very light band, from about −1.79 to −0.89 eV."]}, "run_times": {"this_property": ["Our DFT code, r²SCAN+rVV10 single point with density of states, 2 runs (15 atoms, 150 k-points, 891-point k-mesh for the density of states): 97 s to 1.8 min each on 16 vCPUs (AMD EPYC).", "Of these, the runs added for the analysis of the shells (methods run: r²SCAN+rVV10) used 29 vCPU-minutes.", "Of these, the runs added for the analysis of the Fermi level (methods run: r²SCAN+rVV10) used 26 vCPU-minutes.", "A calculation may also rest on runs that weren't added for it."]}}